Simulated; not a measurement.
{"formula": "CaEuV2O8", "space_group": "I-4m2", "property": "magnetic ordering temperature, exchange couplings and magnons", "method": {"name": "r²SCAN+U (U = 5.4 eV on Eu) linear response, with a classical Monte Carlo", "program": "The DFT code and UppASD 6.0.2", "known_error": "Our tests had too few crystals with such spins to give its error."}, "notes": ["These values belong to the calculated collinear order, which may well not be the real one, and another order would have others.", "The spins are turned slightly, with all the electrons free to relax, and the energy is mapped on E = −Σ J e·e over pairs of unit vectors, so a positive J favours parallel spins.", "The response is on a k-mesh of 500 points, with 132 empty bands and a smearing of 0.1 eV.", "The Curie–Weiss temperature is much rougher than an ordering temperature, and can have the wrong sign where couplings compete.", "An element's sites are numbered as they come in the structure.", "The remaining notes are on the crystal's structure and ground state.", "r²SCAN can make the volume of a compound of divalent Eu 5% too small. It also binds trivalent Eu too weakly, by about 0.6 eV for each Eu atom beyond its usual error, in our test against measurement.", "r²SCAN can choose the wrong magnetic order in a metal."], "caution": "Some of these results are doubtful; see the notes after them.", "structure": {"cell": {"a": 7.239, "c": 6.371}, "sites": [["Ca", "2a", 0, 0, 0], ["Eu", "2c", 0, 0.5, 0.25], ["V", "2b", 0, 0, 0.5], ["V", "2d", 0, 0.5, 0.75], ["O", "8i", 0.1859, 0, 0.6645], ["O", "8i", 0.3193, 0, 0.0778]], "relaxed_in": "r²SCAN", "starting_structure": "a guess, made by putting other elements into another crystal's structure, and relaxing or resizing it with learned potentials"}, "values": {"curie_temperature_K": null}, "ground_state": {"method": "r²SCAN", "program": "dft", "energy_above_hull_meV_per_atom": 115, "magnetic_order": "ferromagnetic", "kind_of_order_is_decided_in_this_method": false}, "notes_on_the_results": {"notes": ["None of the figures below is given as a value, since its Eu has the moment of the trivalent ion, whose real orbital moment cancels its spin, so that the real crystal may lack the model's spins on Eu.", "An oxide or a halide without a gap is often a false metal, whose couplings can be far from the real crystal's.", "In this calculation it is a metal. Its spins are Eu 5.00 μB, with what they induce around them. The moments on O1 (0.12 μB) and O2 (0.14 μB) count as induced, and not as spins.", "The chief couplings in meV, each with the first atom's number of such neighbours: Eu–Eu +0.39 (8 at 6.03 Å), +0.46 (2 at 6.37 Å), +0.27 (4 at 7.24 Å), +0.14 (8 at 9.64 Å), +0.10 (4 at 10.24 Å), +0.10 (8 at 10.84 Å).", "All of one atom's couplings add up to: Eu +6.77 meV. The model fades them out between 7 and 14 Å, and each sum is of the faded ones, though the chief couplings are given whole.", "In the model this order is stable against every small turn, so no spiral, canting or other order lies lower.", "In a classical Monte Carlo (UppASD) it orders at 23 K, against 26 K in mean field. The order's stiffness depends on distant couplings, which fade out of the model between 7 and 14 Å, so the Monte Carlo's figure is rough. The Curie–Weiss temperature is +26 K.", "Magnons, by UppASD's linear spin-wave theory without anisotropy: their band is 3.1 meV wide, and the stiffness D of ħω = Dq² is 26 meV Å². That is an exchange stiffness A of 0.31 pJ/m. But the long waves depend too much on distant couplings for that to be given as a value. The higher magnons would be broadened by the electrons' spin flips.", "The remaining notes are on the crystal's structure and ground state.", "Its Eu has a moment of about 6 μB, which marks it as trivalent, or nearly so. The real trivalent ion has no moment in its ground state, since its orbital moment, which is left out here, cancels its spin. r²SCAN also puts its one empty majority-spin 4f level at or just above the Fermi level, which closes any real gap or makes it far too narrow.", "The magnetic order is undecided, since the states that were compared may fill their orbitals differently.", "A distortion to a lower symmetry shifts atoms by up to 0.02 Å, which is averaged out in the structure that is given.", "r²SCAN puts europium's filled 4f states too high, which often closes a gap, and then makes its magnetic order unreliable. In that functional the crystal's electrons nearly fill whole bands, so the real one may well be a semiconductor."]}, "run_times": {"this_property": ["r²SCAN+U single point (12 atoms, 96 k-points, spin-polarised, light settings): 29 s on 4 vCPUs (Intel Xeon).", "r²SCAN+U single point with exchange couplings (12 atoms, 500 k-points, spin-polarised): 12 min on 16 vCPUs (Intel Xeon).", "UppASD, classical Heisenberg Monte Carlo temperature scan with the model's ground state and spin waves (1 spin and 30 couplings per cell, supercells of some thousands of spins): 21 s on 16 vCPUs (AMD EPYC).", "Together these used 3.3 vCPU-hours."]}}